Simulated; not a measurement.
{"formula": "Sr4AuIn3", "space_group": "P4/mmm", "property": "Bader charges", "method": {"name": "r²SCAN, with Bader's analysis of the density", "program": "our DFT code", "known_error": "In our tests on over 100 crystals, our DFT code's and VASP's mean charges of an element differed by 0.01 e in the median, and by about 0.3 e at most, in perchlorates, where our DFT code's match a calculation with all the electrons."}, "notes": ["Sites are numbered by element in the order of the structure's list, and are given only where an element's atoms differ by 0.05 e or more.", "A Bader charge is not an oxidation state: in a salt it's usually smaller, and in an alloy it also counts how the atoms share the space.", "Our own script averages the atoms' charges, and gives any maximum of the density on a bond between two like atoms of a non-metal or metalloid to those atoms.", "Electrons between the atoms, as in an electride, count as an atom's unless the density has a maximum there.", "The values leave out spin–orbit coupling."], "structure": {"cell": {"a": 3.945, "c": 16.39}, "sites": [["Sr", "2g", 0, 0, 0.1134], ["Sr", "2g", 0, 0, 0.3726], ["Au", "1c", 0.5, 0.5, 0], ["In", "1d", 0.5, 0.5, 0.5], ["In", "2h", 0.5, 0.5, 0.2453]], "relaxed_in": "r²SCAN", "starting_structure": "a calculated one from the Alexandria database"}, "values": {"mean_charges_e": {"Sr": 1.29, "Au": -1.46, "In": -1.24}, "charges_of_unlike_sites_e": {"Sr1": 1.32, "Sr2": 1.27}, "mean_basin_volumes_Å3": {"Sr": 21.3, "Au": 39.0, "In": 43.6}}, "ground_state": {"method": "r²SCAN", "program": "our DFT code", "energy_above_hull_meV_per_atom": 46, "magnetic_order": "none"}, "run_times": {"this_property": ["Our DFT code, r²SCAN single point with Bader charges (8 atoms, 324 k-points): 23 s on 4 vCPUs (AMD EPYC)."]}}